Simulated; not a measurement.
{"property": "core-level binding energies and their shifts (XPS)", "surface": "bare W(110)", "species": "Hf(NMe2)4 (tetrakis(dimethylamido)hafnium), adsorbed whole. 3 of its N are each bonded to 1 W of the surface.", "structure_from": "r²SCAN+rVV10 in our DFT code relaxed it, after a search with a learned potential. It's the lowest structure found in which the adsorbate stays whole, but the search also met a lower product of a reaction. In that functional it lies at -4.01 eV from the clean slab and the free adsorbate.", "series": ["Core levels after adsorption of compounds of Hf on bare W(110), changing the ligands", "Core levels after adsorption of the compounds M(NMe2)4 on bare W(110), changing the central atom M", "Core levels after adsorption of Hf(NMe2)4 on the close-packed faces of bare metals, changing the metal", "Core levels after adsorption of Hf(NMe2)4 on the metals, nitrides and oxides that meet in selective deposition, changing the surface"], "slab": "The slab was cut from the bulk crystal, with 4 atomic layers. The lowest 2 are held at the bulk's places. Here its cell has 64 W, Hf, 8 C, 4 N and 24 H in all, on 1.13 nm², which makes 0.88 of the added species per nm².", "definition": "A binding energy is the energy that takes one electron out of that atom's core shell, with the other electrons relaxed and the nuclei held, as in the main line of an X-ray photoelectron spectrum (XPS). It counts from the Fermi level. For a shift from a gas, the clean face's work function is added. A shift is this line less the other, so that a positive one is a higher binding energy. Its initial-state part is the change in the depth of the shell's Kohn–Sham level without a hole, and its final-state part is the rest, which is negative where the hole is better screened. Satellites, multiplets and vibrations are left out.", "method": "Plane-wave PAW DFT in VASP 6.6.1, in r²SCAN, RPBE and PBEsol, all on that one structure, with a cutoff of 450 eV, real-space projectors, Gaussian smearing of 0.15 eV, a Γ-centred 3×3 mesh, and the Coulomb kernel cut off across the vacuum. The PAW files are W_sv_GW, Hf_sv_GW, C, N_GW and H. Each energy is the difference of two self-consistent total energies, with and without the hole (ΔSCF). The hole is spherical and has no spin, and the rest of the core is frozen. The runs have no spin. The electron goes to the Fermi level. Our own classical correction, for a charge and its mirror image with the calculated dipole, takes out the repulsion of the hole's periodic images. Charges are Bader's, from critic2, and count the hole's own. They're only a rough guide to a shift, since a hole makes its atom's basin swell, and the border between two atoms of one element moves easily. So a species' gain of Bader electrons overstates what the hole draws from the slab, most of all where its atom is bonded to the surface. A bond here is a distance within about 0.4 Å of the sum of two covalent radii.", "scale": "The calculation gives only differences, so each functional is made to match one measured line of each element, which no shift depends on: Hf 4f7/2 at 14.2 eV from the Fermi level in hafnium (as given by the X-Ray Data Booklet); N 1s at 405.52 eV in NH3 gas (as given by Jana and Herbert, 2023); C 1s at 290.84 eV in CH4 gas (as given by Wang and Chong, 2025); W 4f7/2 at 31.4 eV from the Fermi level in tungsten (as given by the X-Ray Data Booklet).", "known_errors": "Our lab check was on faces of metals, clean and with atoms or small molecules. r²SCAN missed 19 measured shifts of the substrate's own top atoms by 0.07 eV on average, or 20% of their mean size (RPBE by 0.06 eV and PBEsol by 0.06 eV), and by 0.1 at most, and had the right sign in 15 of the 15 of 0.2 eV or more. It missed 34 binding energies by 0.20 eV on average, or 0.05% (RPBE by 0.26 eV and PBEsol by 0.27 eV), and by 0.7 at most. In a change of those from one species or surface to another it missed by 0.29 eV, or 23% of the changes' mean size. That met our own marks. It had no case like this one, with such a species on this sort of substrate, so these values' errors may be larger. A transition metal's own line in a compound is less sure: r²SCAN missed 6 measured shifts of Ti, Cr, Fe and Co between gases by 0.45 eV on average, or 18% (HSE06 by 0.30 eV). The scale of Hf is set in a metallic crystal, and carries over to other materials less well. On such scales r²SCAN's binding energies of gases were off from measurements by -0.1 to +0.1 eV for Sn, -1.2 to -0.3 eV for Ti, -1.1 to -0.3 eV for Cr, +0.3 to +0.4 eV for Fe and +0.2 to +0.9 eV for Co (at most 0.3%), and no other element was tested. A distance between such a line and another element's has that error too, and shifts between like compounds should be surer. On the molecules by which we chose the PAW files, r²SCAN's shifts differed on average from those of all-electron PySCF, whose whole core relaxes, by 0.04 eV for Hf (2%; 3 molecules; 0.25 eV in the final-state part alone), 0.04 eV for N (1%; 8 molecules; 0.02 eV in the final-state part alone), 0.05 eV for C (1%; 10 molecules; 0.03 eV in the final-state part alone) and 0.07 eV for W (1%; 4 molecules; 0.03 eV in the final-state part alone). In tests on Al, Cu or Ru, a line moved by 0.02 eV on average and 0.07 at most with the holes twice as far apart, at the same coverage (6 holes, in PBEsol); by 0.01 eV on average and 0.02 at most with a finer k-mesh (6 holes, in PBEsol); by 0.04 eV on average and 0.14 at most with a cutoff of 600 eV and exact projectors (6 holes, in r²SCAN). At the top of a tall species the holes' distance moved one by 0.11 eV. No thicker slab of a metal was tested. No shift of a surface species from a free molecule was checked against measurements, and such a one also has the error of the face's vacuum level. The lines are for this coverage, and include the field of the species in the other cells. In three PBEsol tests outside metals, a quarter of the coverage moved a line by 0.14 to 0.37 eV, or 14 to 27% of the species' change to the vacuum level. A line also depends on its structure: bonds 0.02 Å shorter moved one molecule's Hf 4f by 0.22 eV.", "substrate": {"about": "Its own lines are of a hole in a supercell of 64 atoms of the bulk crystal, at the slab's calculated lattice. The scales' crystals have lattices of their own, so even a pure metal's line can differ a little from the one that sets its scale.", "binding_energy_eV": {"W 4f7/2": {"r²SCAN": 31.39, "RPBE": 31.39, "PBEsol": 31.39}}, "clean_face's_work_function_eV": {"r²SCAN": 4.92, "RPBE": 4.68, "PBEsol": 4.92}, "work_function_with_the_species_in_r²SCAN_eV": 3.2}, "lines": [{"line": "Hf 4f7/2", "atom": "Hf1", "which_is": "Hf in Hf(NMe2)4, bonded to 4 N", "atoms_like_it_with_itself": 1, "bond_lengths_ang": {"N": [2.07, 2.15, 2.15, 2.17]}, "height_over_the_clean_face's_outermost_heavy_atom_ang": 2.7, "binding_energy_eV": {"r²SCAN": 15.03, "RPBE": 14.94, "PBEsol": 14.83}, "shifts": [{"from": "free Hf(NMe2)4's Hf bonded to 4 N", "eV": {"r²SCAN": -0.24, "RPBE": -0.39, "PBEsol": -0.17}, "initial-state_part_in_r²SCAN_eV": 2.18, "final-state_part_in_r²SCAN_eV": -2.42}], "in_r²SCAN": {"bader_charge_without_and_with_the_hole_e": [2.14, 1.85], "species'_gain_of_bader_electrons_with_the_hole": 1.08, "correction_for_the_hole's_images_already_included_eV": 0.0}}, {"line": "N 1s", "atom": "N2", "which_is": "N in Hf(NMe2)4, bonded to 2 C and Hf, and to W of the surface", "atoms_like_it_with_itself": 3, "bond_lengths_ang": {"C": [1.47, 1.47], "Hf": [2.15], "surface W": [2.31]}, "height_over_the_clean_face's_outermost_heavy_atom_ang": 2.4, "binding_energy_eV": {"r²SCAN": 398.7, "RPBE": 398.74, "PBEsol": 398.87}, "shifts": [{"from": "free Hf(NMe2)4's N bonded to 2 C and Hf", "eV": {"r²SCAN": 0.66, "RPBE": 0.52, "PBEsol": 0.66}, "initial-state_part_in_r²SCAN_eV": 2.78, "final-state_part_in_r²SCAN_eV": -2.12}], "in_r²SCAN": {"bader_charge_without_and_with_the_hole_e": [-1.3, -1.22], "species'_gain_of_bader_electrons_with_the_hole": 0.57, "range_of_the_like_atoms'_initial-state_shifts_from_this_one_eV": [0.0, 0.22], "correction_for_the_hole's_images_already_included_eV": -0.01}}, {"line": "C 1s", "atom": "C3", "which_is": "C in Hf(NMe2)4, bonded to 3 H and N", "atoms_like_it_with_itself": 8, "bond_lengths_ang": {"H": [1.1, 1.1, 1.1], "N": [1.45]}, "height_over_the_clean_face's_outermost_heavy_atom_ang": 5.4, "doubt": "With a hole in every cell the work function is under 2 eV, so the species probably draws too many electrons. In one such test, putting the holes twice as far apart cut those by 30%, and the line by 0.11 eV. The hole draws much of an electron from the slab, although it lies over 4 Å above the surface. That state may be weak in a spectrum, whose main line would then lie higher.", "binding_energy_eV": {"r²SCAN": 286.49, "RPBE": 286.4, "PBEsol": 286.38}, "shifts": [{"from": "free Hf(NMe2)4's C bonded to 3 H and N (the mean of 8 such atoms, at 290.92 eV in r²SCAN, which lie from 290.85 to 290.98)", "eV": {"r²SCAN": 0.49, "RPBE": 0.24, "PBEsol": 0.4}, "initial-state_part_in_r²SCAN_eV": 1.94, "final-state_part_in_r²SCAN_eV": -1.45}], "in_r²SCAN": {"bader_charge_without_and_with_the_hole_e": [0.4, -0.76], "species'_gain_of_bader_electrons_with_the_hole": 0.73, "range_of_the_like_atoms'_initial-state_shifts_from_this_one_eV": [-0.29, 0.27], "correction_for_the_hole's_images_already_included_eV": -0.11}}, {"line": "N 1s", "atom": "N4", "which_is": "N in Hf(NMe2)4, bonded to 2 C and Hf", "atoms_like_it_with_itself": 1, "bond_lengths_ang": {"C": [1.44, 1.45], "Hf": [2.07]}, "height_over_the_clean_face's_outermost_heavy_atom_ang": 4.7, "doubt": "With a hole in every cell the work function is under 2 eV, so the species probably draws too many electrons. In one such test, putting the holes twice as far apart cut those by 30%, and the line by 0.11 eV. The hole draws much of an electron from the slab, although it lies over 4 Å above the surface. That state may be weak in a spectrum, whose main line would then lie higher.", "binding_energy_eV": {"r²SCAN": 398.22, "RPBE": 398.22, "PBEsol": 398.37}, "shifts": [{"from": "free Hf(NMe2)4's N bonded to 2 C and Hf", "eV": {"r²SCAN": 0.18, "RPBE": 0.0, "PBEsol": 0.15}, "initial-state_part_in_r²SCAN_eV": 1.71, "final-state_part_in_r²SCAN_eV": -1.53}], "in_r²SCAN": {"bader_charge_without_and_with_the_hole_e": [-1.3, -1.19], "species'_gain_of_bader_electrons_with_the_hole": 0.71, "correction_for_the_hole's_images_already_included_eV": -0.16}}, {"line": "W 4f7/2", "atom": "W5", "which_is": "surface W bonded to 10 W, and to N of the species", "atoms_like_it_with_itself": 3, "bond_lengths_ang": {"W": "2.74 to 3.25", "species N": [2.31]}, "height_over_the_clean_face's_outermost_heavy_atom_ang": 0.2, "binding_energy_eV": {"r²SCAN": 31.26, "RPBE": 31.27, "PBEsol": 31.28}, "shifts": [{"from": "the substrate's own line", "eV": {"r²SCAN": -0.13, "RPBE": -0.12, "PBEsol": -0.11}, "initial-state_part_in_r²SCAN_eV": 0.01, "final-state_part_in_r²SCAN_eV": -0.14}], "in_r²SCAN": {"bader_charge_without_and_with_the_hole_e": [0.17, -0.44], "range_of_the_like_atoms'_initial-state_shifts_from_this_one_eV": [-0.12, 0.0], "correction_for_the_hole's_images_already_included_eV": 0.0}}], "agreement_of_the_functionals": {"shifts_whose_sign_they_agree_on": 4, "shifts_whose_sign_they_disagree_on": 0, "other_shifts_within_0.1_eV_of_zero_in_one_or_more": 1, "their_mean_span": "0.16 eV, or 47% of the shifts' mean size"}, "clean_face's_top_atoms'_binding_energies_in_r²SCAN_eV": ["W bonded to 10 W, 0.0 Å deep: 31.16", "W bonded to 14 W, 2.2 Å deep: 31.40"], "structure": {"about": "In Å, with z along the outward normal. The atoms with lines are numbered, and the rest of the species and the slab's nearest atoms follow.", "cell_ang": [[10.951, 0.0, 0.0], [-3.65, 10.325, 0.0], [0.0, 0.0, 24.0]], "atoms": ["Hf1 0.00 0.00 0.00", "N2 1.91 0.96 -0.23", "C3 0.83 -0.57 2.70", "N4 -0.24 0.17 2.05", "W5 1.52 0.91 -2.51", "C 1.96 2.30 0.37", "C 3.10 0.26 0.26", "H 1.92 2.24 1.47", "H 2.90 2.81 0.09", "H 1.15 2.93 0.02", "H 4.02 0.69 -0.19", "H 3.09 -0.80 0.00", "H 3.21 0.37 1.35", "C -1.09 0.77 3.05", "H -0.52 1.46 3.70", "H -1.90 1.34 2.60", "H -1.54 0.01 3.71", "H 1.50 -1.04 1.97", "H 0.44 -1.38 3.34", "H 1.46 0.08 3.33", "C -3.06 0.73 0.07", "N -1.75 1.24 -0.34", "C -1.71 2.64 0.07", "H -3.27 0.93 1.13", "H -3.16 -0.34 -0.11", "H -3.88 1.27 -0.47", "H -0.74 3.10 -0.12", "H -2.50 3.24 -0.48", "H -1.97 2.77 1.13", "C 0.79 -3.00 0.27", "N -0.27 -2.12 -0.23", "C -1.52 -2.62 0.37", "H 1.79 -2.64 0.00", "H 0.72 -3.13 1.36", "H 0.70 -4.02 -0.17", "H -2.39 -2.07 0.01", "H -1.67 -3.68 0.09", "H -1.47 -2.55 1.47", "W -2.16 3.49 -2.68", "W -4.01 0.87 -2.68", "W -1.24 0.87 -2.55", "W -0.35 -1.74 -2.51", "W 4.25 0.88 -2.69", "W -3.06 6.02 -2.69", "W 0.60 3.49 -2.71", "W 2.40 -1.70 -2.70", "W 2.41 2.16 -4.84", "W 0.56 -0.40 -4.82", "W 7.86 -1.73 -2.71", "W 3.34 3.46 -2.69", "W 5.14 6.02 -2.69", "W -0.31 2.15 -4.82", "W 3.30 -0.41 -4.83", "W 6.06 3.46 -2.68", "W 5.13 -1.72 -2.69", "W -0.32 6.06 -2.69"]}, "run_times": ["the ground state of a slab in VASP, in PBEsol and then RPBE and then r²SCAN (101 atoms): 5,932 s on 16 vCPUs (Intel Xeon).", "a core hole of a slab in VASP, in PBEsol and then RPBE and then r²SCAN, 5 runs (101 atoms): 4,060 to 9,752 s each on 16 vCPUs (AMD EPYC, Intel Xeon)."]}